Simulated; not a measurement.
{"formula": "La3YO6", "space_group": "R-3", "property": "self-trapping of a carrier as a small polaron", "of": {"carrier": "electron"}, "method": {"name": "r²SCAN supercell at one k-point, searched from several distortions in PBEsol, with the carrier's self-interaction avoided by taking its energy from an orbital of the distorted, neutral cell and its forces from a run with a twentieth of it, and corrected for the cell's size", "program": "VASP 6.6.1, with our DFT code for the permittivities, and pydefect 0.10.1 for the correction", "known_error": "In 34 cases in oxides and halides, of which only three were free holes, it agreed with measurement on whether a carrier traps itself."}, "notes": ["Only a few of the crystal's bonds and sites were distorted, so a trap elsewhere isn't ruled out.", "The remaining notes are on the crystal's structure and ground state.", "The gap in r²SCAN is typically 20 to 30% too narrow, by our tests."], "caution": "The crystal's structure or ground state is in some doubt; see the notes after the results.", "values": {"trapping_energy_eV": 0.0}, "structure": {"cell": {"a": 10.145, "c": 11.787}, "sites": [["La", "18f", 0.0384, 0.2661, 0.2089], ["Y", "3a", 0, 0, 0], ["Y", "3b", 0, 0, 0.5], ["O", "18f", 0.0274, 0.1845, 0.8776], ["O", "18f", 0.0303, 0.2121, 0.4056]], "relaxed_in": "r²SCAN", "starting_structure": "a calculated one from the Alexandria database"}, "ground_state": {"method": "r²SCAN", "program": "our DFT code", "energy_above_hull_meV_per_atom": 4, "magnetic_order": "none"}, "notes_on_the_results": {"notes": ["The supercell has 60 atoms, and its images lie 10.1 Å apart. In that cell, at one mean-value k-point, away from Γ, VASP relaxed four starting distortions with PBEsol, and then with r²SCAN the lowest that stayed localised and the likeliest that didn't. In r²SCAN, at that k-point, the undistorted cell's lowest empty orbital is 66% on La, 21% on O and 14% on Y, counting only what lies within spheres about the atoms, which would miss much of it if it is s-like.", "No self-trapped electron was found. Held on and around one Y (one with 6 O neighbours), it costs 0.45 eV more than a free electron at the conduction-band bottom, and is on the verge of spreading out. So the trapping energy is given as 0. A large polaron, wider than the cell, isn't ruled out.", "A starting distortion around a single atom was calculated for La and Y, and for no other element. Much of the conduction-band bottom lies on La, whose 4f levels r²SCAN puts too low, so the result is less certain than usual.", "The remaining notes are on the crystal's structure and ground state.", "Learned potentials relaxed some other structures of this formula and put them higher, and DFT didn't calculate them, so one may still be lower."]}, "run_times": {"this_property": ["Our DFT code, r²SCAN single point (20 atoms, 32 k-points): 11 s on 4 vCPUs (Intel Xeon 6975P-C).", "Our DFT code, r²SCAN DFPT Γ-point phonons, permittivity and Born charges with their ground state (20 atoms, 32 k-points, further k-points of its own for the field's response): 32 s on 16 vCPUs (AMD EPYC).", "pydefect, finite-size charge corrections, 5 runs: 2 to 4 s each on 4 vCPUs (AMD EPYC), summing to 14 s."]}}